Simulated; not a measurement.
{"formula": "CaRh6Si4", "space_group": "P-6m2", "property": "orbital make-up of the electronic states", "method": {"name": "r²SCAN, with Löwdin's projections of the states", "program": "our DFT code", "known_error": "In our tests on 61 crystals, our DFT code and VASP agreed within 0.05 eV on a centre and 1 point on a share nine times in ten, but another choice of orbitals often changes a share by 10 to 60% of itself, and typically moves a centre by 0.1 eV, or by 0.3 for an early metal's d and 0.7 for a metal's p."}, "notes": ["Our DFT code projects the states on free atoms' orbitals, made orthogonal by Löwdin's method, and our own script averages over energy, so counts and shares are approximate.", "A shell's centre is the mean energy of the middle 80% of its filled states, over all its element's atoms, and its marks are the means around their 10% and 90% points. Its count includes its share of the bonds, so a formally empty shell has one too.", "Energies are from the Fermi level, and states are counted down to −12 eV, or −17 for Si 3p. A shell may have gaps between its marks, so its centre is a mean and needn't be a level. Weight in a distant band can pull a mark far out, and the centre too.", "Densities of states are of both spins, and are converged to about 5%, except beside narrow peaks and in dips. Those at the Fermi level are averaged over about 0.1 eV, so beside a steep edge they take in its tail.", "The rest of the states lies in shells that aren't named, such as most elements' outer s, or in no orbital, as between the atoms. Most metals' empty p shells aren't projected on, so their neighbours' counts and shares take in part of that weight.", "The empty d shell of Ca is projected on for the shares, and not for the counts.", "The d shell of Ca is wide enough to take in part of the neighbours' states, so its weight at the Fermi level can be too high."], "values": {"filled_shells": {"Rh 4d": {"electrons_per_atom": 8.4, "centre_eV": -2.91, "lower_mark_eV": -5.5, "upper_mark_eV": -1.0}, "Si 3p": {"electrons_per_atom": 2.7, "centre_eV": -4.23, "lower_mark_eV": -6.8, "upper_mark_eV": -1.4}}, "states_at_the_fermi_level_per_eV_per_atom": 0.32, "mean_states_per_eV_per_atom_in_ranges_from_the_fermi_level": {"−1.5 to 0 eV": 0.78, "−0.3 to 0 eV": 0.34, "0 to 0.3 eV": 0.32, "0 to 1.5 eV": 0.33}, "shares_at_the_fermi_level_percent": {"Rh 4d": 68, "Si 3p": 15, "Ca 3d": 5, "the rest": 12}, "states_at_the_fermi_level_per_eV_per_atom_of_its_element": {"Ca 3d": 0.17, "Rh 4d": 0.39, "Si 3p": 0.13}}, "structure": {"cell": {"a": 6.981, "c": 3.75}, "sites": [["Ca", "1a", 0, 0, 0], ["Rh", "3j", 0.5333, 0.4667, 0], ["Rh", "3k", 0.1988, 0.8012, 0.5], ["Si", "1c", "1/3", "2/3", 0], ["Si", "3k", 0.7986, 0.2014, 0.5]], "relaxed_in": "r²SCAN", "starting_structure": "a calculated one from the Open Quantum Materials Database"}, "ground_state": {"method": "r²SCAN", "program": "our DFT code", "energy_above_hull_meV_per_atom": 0, "magnetic_order": "none"}, "notes_on_the_results": {"notes": ["Within 1.5 eV of the Fermi level the density of states, per eV and atom and averaged over about 0.1 eV, is highest (1.71) at −1.45 eV. It stays above half of that from −2.68 to −0.93 eV, which reaches beyond those 1.5 eV. Within 1.5 eV of the Fermi level it is lowest (0.23) at +1.35 eV."]}, "run_times": {"this_property": ["Our DFT code, r²SCAN single point with density of states, 2 runs (11 atoms, 360 k-points, 2,178-point k-mesh for the density of states): 23 to 25 s each on 16 vCPUs (AMD EPYC).", "Of these, the runs added for the analysis of the shells (methods run: r²SCAN) used 6.7 vCPU-minutes.", "Of these, the runs added for the analysis of the Fermi level (methods run: r²SCAN) used 6.1 vCPU-minutes.", "A calculation may also rest on runs that weren't added for it."]}}